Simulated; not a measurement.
{"formula": "CaMgAg4", "space_group": "P6/mmm", "property": "Bader charges", "method": {"name": "r²SCAN, with Bader's analysis of the density", "program": "our DFT code", "known_error": "In our tests on over 100 crystals, our DFT code's and VASP's mean charges of an element differed by 0.01 e in the median, and by about 0.3 e at most, in perchlorates, where our DFT code's match a calculation with all the electrons."}, "notes": ["A Bader charge is not an oxidation state: in a salt it's usually smaller, and in an alloy it also counts how the atoms share the space.", "Our own script averages the atoms' charges, and gives any maximum of the density on a bond between two like atoms of a non-metal or metalloid to those atoms.", "Electrons between the atoms, as in an electride, count as an atom's unless the density has a maximum there."], "values": {"mean_charges_e": {"Ca": 1.42, "Mg": 1.5, "Ag": -0.73}, "mean_basin_volumes_Å3": {"Ca": 14.9, "Mg": 7.4, "Ag": 26.2}}, "structure": {"cell": {"a": 4.685, "c": 6.695}, "sites": [["Ca", "1a", 0, 0, 0], ["Mg", "1b", 0, 0, 0.5], ["Ag", "4h", "1/3", "2/3", 0.285]], "relaxed_in": "r²SCAN", "starting_structure": "a calculated one from the Alexandria database"}, "ground_state": {"method": "r²SCAN", "program": "our DFT code", "energy_above_hull_meV_per_atom": 78, "magnetic_order": "none"}, "run_times": {"this_property": ["Our DFT code, r²SCAN single point with Bader charges (6 atoms, 968 k-points): 20 s on 4 vCPUs (Intel Xeon)."]}}